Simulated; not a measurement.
{"formula": "CsCaMn2Br8", "space_group": "P-3", "property": "magnetic ground state among collinear orders", "method": {"name": "r²SCAN+U+rVV10 (U = 1.7 eV on Mn)", "program": "dft", "known_error": "On oxides and halides with a U in our tests, it told rightly whether a magnet has a net moment or is an antiferromagnet in 158 of 184, missed measured ordered moments by 0.3 μB on average, and gave an order to 10 of 11 that really have none. Its competing phases and elements may have used any of our builds. Put on one zero, their energies agreed within 0.13 meV per atom in nine of ten, but about one magnetic run in fifty ended in another state."}, "notes": ["The moments are spins alone, and a site's is that within a sphere whose radius is about 0.4 of its atom's shortest bond.", "A label such as Br1 counts that element's sites, in the structure's order.", "The polarisation is averaged over about 0.1 eV."], "caution": "Some of these results are doubtful; see the notes after them.", "structure": {"cell": {"a": 6.817, "c": 9.78}, "sites": [["Cs", "1a", 0, 0, 0], ["Ca", "1b", 0, 0, 0.5], ["Mn", "2d", "1/3", "2/3", 0.2497], ["Br", "2d", "1/3", "2/3", -0.0005], ["Br", "6g", 0.0208, 0.3458, 0.6764]], "relaxed_in": "r²SCAN+U+rVV10 (U = 1.7 eV on Mn)", "starting_structure": "a calculated one from the Alexandria database"}, "values": {"magnetic_order": "ferromagnetic", "kind_of_order_is_decided_in_this_method": true, "net_moment_μB_per_formula_unit": 9.0, "magnetisation_T": 0.27, "site_moments_μB": {"Mn": 4.28, "Br1": -0.09}, "spin_polarisation_at_fermi_level_percent": 100, "whole_band_gap_of_the_insulating_spin_eV": 4.69, "list_of_orders": [{"order": "parallel spins", "energy_meV_per_magnetic_atom": 0}, {"order": "spins opposed in half of the Mn–Mn pairs at 6.28 Å and none at 6.82 Å", "energy_meV_per_magnetic_atom": 11.4}, {"order": "spins opposed in 1/3 of the Mn–Mn pairs at 6.28 Å and 2/3 at 6.82 Å", "energy_meV_per_magnetic_atom": 31}, {"order": "spins opposed in half of the Mn–Mn pairs at 6.28 Å and 2/3 at 6.82 Å", "energy_meV_per_magnetic_atom": 33}, {"order": "spins opposed in all of the Mn–Mn pairs at 6.28 Å and none at 6.82 Å", "energy_meV_per_magnetic_atom": 47}]}, "ground_state": {"method": "r²SCAN+U+rVV10", "program": "dft", "energy_above_hull_meV_per_atom": 106}, "notes_on_the_results": {"notes": ["By their coarse meshes of k-points, the list's energies can be several meV off.", "This is the lowest state found from ten collinear starts. The list's distances and energies, per Mn, are from rougher runs with fewer k-points, on the structure relaxed from parallel spins. With the two compared states relaxed and with the full k-points, the best other state lies 8.2 meV per Mn higher. The list leaves out further states, from +41 up.", "The electrons with a U may settle in several states, and this is the lowest that a search found in this cell.", "The ground state's Fermi level lies about 0.2 eV below a gap of about 4.0 eV, with 1 hole between them for every 12 atoms. It is a half-metal, with its gap in the minority spin.", "The crystal comes out as a metal with its U, which suits insulators: a U favours moments, and an order of charges or orbitals that would open a gap can be missed."]}}